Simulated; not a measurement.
{"formula": "Mg2AgAu", "space_group": "P4/mmm", "property": "Bader charges", "method": {"name": "r²SCAN, with Bader's analysis of the density", "program": "our DFT code", "known_error": "In our tests on over 100 crystals, our DFT code's and VASP's mean charges of an element differed by 0.01 e in the median, and by about 0.3 e at most, in perchlorates, where our DFT code's match a calculation with all the electrons."}, "notes": ["A Bader charge is not an oxidation state: in a salt it's usually smaller, and in an alloy it also counts how the atoms share the space.", "Our own script averages the atoms' charges, and gives any maximum of the density on a bond between two like atoms of a non-metal or metalloid to those atoms.", "Electrons between the atoms, as in an electride, count as an atom's unless the density has a maximum there.", "The values leave out spin–orbit coupling."], "values": {"mean_charges_e": {"Mg": 1.59, "Ag": -1.36, "Au": -1.82}, "mean_basin_volumes_Å3": {"Mg": 6.0, "Ag": 28.5, "Au": 30.6}}, "structure": {"cell": {"a": 3.312, "c": 6.477}, "sites": [["Mg", "2g", 0, 0, 0.2571], ["Ag", "1c", 0.5, 0.5, 0], ["Au", "1d", 0.5, 0.5, 0.5]], "relaxed_in": "r²SCAN", "starting_structure": "a calculated one from the Open Quantum Materials Database"}, "ground_state": {"method": "r²SCAN", "program": "our DFT code", "energy_above_hull_meV_per_atom": 17, "magnetic_order": "none"}, "notes_on_the_results": {"notes": ["The remaining notes are on the crystal's structure and ground state.", "The crystal lies 17 meV per atom above another structure of this formula, one from the Materials Project in space group Fm-3m."]}, "run_times": {"this_property": ["Our DFT code, r²SCAN single point with Bader charges (4 atoms, 2,744 k-points): 25 s on 4 vCPUs (Intel Xeon)."]}}